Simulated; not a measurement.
{"formula": "CaPd8Ga4", "space_group": "I4/mmm", "property": "plasma frequency and Fermi velocity", "method": {"name": "r²SCAN", "program": "The DFT code and BoltzTraP2 26.3.1", "known_error": "In our tests on 28 metals, its plasma frequencies missed the measured ones by 13% in the median and were mostly too high, most of all in the magnets Fe and FeSn, at 1.7 and 2.6 times the measured."}, "notes": ["BoltzTraP2 interpolated the bands from 5019 irreducible k-points. The sums over the Fermi surface are at 300 K, without spin–orbit coupling. The plasma frequency is Drude's, unscreened. All electrons are taken to have one mean free path λ, which isn't calculated. Correlations that make electrons heavier are left out."], "structure": {"cell": {"a": 8.783, "c": 5.316}, "sites": [["Ca", "2a", 0, 0, 0], ["Pd", "8i", 0.3395, 0, 0], ["Pd", "8j", 0.2772, 0.5, 0], ["Ga", "8f", 0.25, 0.25, 0.25]], "relaxed_in": "r²SCAN", "starting_structure": "a calculated one from the Alexandria database"}, "values": {"plasma_frequency_eV": 4.29, "rms_fermi_velocity_1e5_m_per_s": 5.94, "resistivity_times_mean_free_path_1e-16_ohm_m2": 16.6, "lowest_plasma_frequency_eV": 4.24, "highest_plasma_frequency_eV": 4.32, "resistivity_times_mean_free_path_along_best_axis_1e-16_ohm_m2": 16.0, "resistivity_times_mean_free_path_along_worst_axis_1e-16_ohm_m2": 16.9}, "ground_state": {"method": "r²SCAN", "program": "dft", "energy_above_hull_meV_per_atom": 64, "magnetic_order": "none"}, "notes_on_the_results": {"notes": ["The plasma frequency is 4.32 eV in the ab plane and 4.24 along c, with a root mean square of 4.29. On their own k-mesh, these sums have 0.32 states per eV and atom at the Fermi level.", "The resistivity times λ is 16.9 × 10⁻¹⁶ Ω m² in the ab plane and 16.0 along c, with a harmonic mean of 16.6."]}, "run_times": {"this_property": ["r²SCAN single point with band energies (13 atoms, 256 k-points, bands at 46 k-points): 33 s on 4 vCPUs (Intel Xeon).", "r²SCAN single point with band energies, 17 runs (13 atoms, 256 k-points): from 13 s (bands at 265 k-points) to 67 s (bands at 836 k-points) on 16 vCPUs, summing to 9.2 min.", "BoltzTraP2, band interpolation and Boltzmann transport, 5 runs (13 atoms): from 4 s (6 bands, 46 irreducible k-points) to 23 s (8 bands, 1,765 irreducible k-points) on 4 vCPUs (AMD EPYC), summing to 51 s.", "BoltzTraP2, band interpolation and Boltzmann transport (13 atoms, 8 bands, 5,019 irreducible k-points): 1.9 min on 32 vCPUs (AMD EPYC).", "Together these used 3.6 vCPU-hours."]}}